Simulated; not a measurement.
{"formula": "Be2SnSiAs4", "space_group": "I-4", "property": "band gap", "method": {"name": "HSE06, without phonons or spin–orbit coupling, but for the values that name the coupling", "program": "dft", "known_error": "In our tests on 150 semiconductors to which it gave 1 to 4 eV, HSE06 missed the measured gap by 0.3 eV on average, and was up to about 1 eV too narrow in ionic ones."}, "notes": ["The change that spin–orbit coupling makes to the gap is from HSE06 made self-consistent with it.", "In our tests on 16 gaps under 4 eV, HSE06 with the coupling was 0.2 eV narrower than measured on average, and it can be 1 eV narrower in an ionic crystal.", "Coordinates of k are in the reciprocal axes of the conventional cell."], "values": {"band_gap_eV": 1.31, "gap_type": "indirect", "valence_top_at": "Γ", "conduction_bottom_at": "zone-boundary point k = (0, 0, 1)", "least_direct_gap_eV": 1.69, "least_direct_gap_at": "Γ", "band_gap_with_spin_orbit_eV": 1.2, "least_direct_gap_with_spin_orbit_eV": 1.57}, "structure": {"cell": {"a": 5.474, "c": 10.973}, "sites": [["Be", "2a", 0, 0, 0], ["Be", "2c", 0, 0.5, 0.25], ["Sn", "2b", 0, 0, 0.5], ["Si", "2d", 0, 0.5, 0.75], ["As", "8g", 0.2162, 0.2299, 0.1322]], "relaxed_in": "r²SCAN", "starting_structure": "a calculated one from the Open Quantum Materials Database"}, "ground_state": {"method": "r²SCAN", "program": "dft", "energy_above_hull_meV_per_atom": 14, "band_gap_eV": 0.95, "band_gap_with_spin_orbit_eV": 0.85, "magnetic_order": "none"}, "run_times": {"this_property": ["HSE06 single point with band energies, 2 runs (8 atoms): 13 s (3×3×3 k-mesh, bands at 1 k-point) and 79 s (5×5×5 k-mesh, bands at 4 k-points) on 16 vCPUs (Intel Xeon).", "HSE06+SOC single point with band energies (8 atoms, 3×3×3 k-mesh, bands at 1 k-point): 40 s on 16 vCPUs (AMD EPYC).", "Together these used 35 vCPU-minutes."]}}